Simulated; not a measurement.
{"material": "amorphous SiO₂/largely crystalline HfO₂ with an oxide layer of 75% Ti and 25% Ga", "family": "dipole layers between amorphous silica and largely crystalline hafnia", "design": {"dopant": "Ga", "codopant": "Ti", "share": 75}, "added_cations_1e14_per_cm2": {"Ga": 1.81, "Ti": 5.44}, "method": "Learned potentials made this structure. NEP89 quenched the two films, and PET-MAD relaxed them, and then, with every mass set to 25 u, melted the middle of the stack at 5000 K, held it at 3200 K for 4.5 ps, cooled it to 1400 K in 9 ps and then to 100 K, and relaxed it. r²SCAN at 500 eV (PAW, Γ point, dipole correction) then relaxed it for up to 12 steps, towards 0.12 eV/Å. Atoms tagged 0 stayed where the potentials put them, and those tagged 2 moved as one body. The undoped stacks' and crystalline oxides' values were calculated beforehand in the DFT code, with the same PAW files. A threshold shift is the vacuum step of a blank, which is the same stack with a layer of HfO₂, less this stack's.", "check_against_measurements": "This method missed its check: for six elements, differences between mean shifts were 0.32 V off, where 0.25 was allowed and predicting no change gives 0.44. That supports a large change's direction, and not its size. The other quantities are unchecked. No measured shift was compared for Ga. Measured with Ti alone, in other stacks: about +0.25 V for 1 nm of its oxide (Maeng et al., Applied Physics Letters 96, 082905, 2010).", "limits": "There is no silicon channel, gate metal or fixed charge, and the layer was put at the interface by hand. The potentials have no explicit long-range electrostatics. PET-MAD's energies favour large dipoles more than r²SCAN's do, so it probably exaggerates differences between layers. The slab's free faces can set its gap. The melt's height is fixed by an assumed volume for each oxide, which the added thickness mostly repeats.", "note": "This is one small glass. Its step scatters from glass to glass by 0.6 to 1.2 V, depending on the layer, so only the mean of many is a prediction. A state's shares are as the DFT code divides it among the atoms, and another division would give other shares.", "zero_of_the_shifts": "The blank only adds HfO₂ to HfO₂, which should shift nothing, yet its vacuum step lies 0.26 ± 0.05 V from that of the stack with no layer, for an unknown cause. So the zero of these shifts is unsure by about that much, and those from the blank were mostly more negative than the measured ones.", "threshold_shift_of_all_cells_V": {"mean": 0.003, "standard_error": 0.065, "cells": 126, "mean_from_the_stack_with_no_layer": 0.259}, "r2SCAN": {"vacuum_step_hafnia_less_silica_eV": -1.244, "slab_gap_eV": 3.249, "highest_filled_state_shares": {"Si": 0.0, "O": 0.95, "Hf": 0.05, "Ti": 0.0, "Ga": 0.0}, "lowest_empty_state_shares": {"Si": 0.01, "O": 0.2, "Hf": 0.01, "Ti": 0.76, "Ga": 0.01}, "threshold_shift_V": -0.264, "largest_force_left_eV_per_angstrom": 0.101, "dopants": {"Ga": {"effective_coordination_number": 3.84, "oxygen_bond_angstrom": 1.85, "share_of_its_oxygens_on_Si": 0.38, "share_of_its_oxygens_on_Hf": 0.5}, "Ti": {"effective_coordination_number": 4.48, "oxygen_bond_angstrom": 1.88, "share_of_its_oxygens_on_Si": 0.4, "share_of_its_oxygens_on_Hf": 0.48}}, "Si_O_Si_bridges": 42, "oxygens_on_one_Si": 12, "O_O_bonds": 0}, "structure_from_the_learned_potentials": {"cell_angstrom": [10.5, 10.5, 29.0], "elements": "Si O O O O O O Si O Si O O Si O Si Si O O O O O O O Si O Si Si Si O Si O O Si O Si O O O Si Si O O O O O O Si Si O O O O O O Si Si O O O O O Si Si O O O O Si O Si O Si O Hf Hf O Hf Hf Hf O O Hf Hf O O Hf Hf O Hf O O O O O O O Hf O Hf Hf O O O Hf O O O O O O Hf O O Hf O O O Hf O O O Hf O O O Hf O Hf O O O O O O O Hf Hf O Hf Hf O O O O O O Ti O O O O O O O Ti O Ga O Ga O O Ti O O Ti Ti Ti", "tags": "00010101010100010110011010101001110000010110100111100011001011001011111012222121222122121121212221111221221122111111122222211221112121211221211111111111111111111111111", "positions_angstrom": [[4.192, 7.309, 6.398], [10.113, 2.678, 7.074], [5.676, 0.878, 5.276], [4.22, 5.002, 12.491], [7.445, 2.252, 6.782], [3.904, 8.995, 12.593], [2.158, 2.069, 6.553], [5.356, 8.97, 11.841], [2.629, 6.923, 6.171], [0.178, 2.54, 12.097], [1.363, 6.406, 8.499], [2.34, 5.658, 10.852], [7.486, 5.762, 8.733], [6.693, 7.176, 8.62], [5.198, 10.013, 6.095], [8.832, 0.256, 9.861], [8.448, 8.192, 6.532], [7.778, 5.085, 10.162], [9.516, 8.636, 11.762], [10.499, 6.681, 6.131], [5.989, 3.708, 5.408], [3.664, 3.408, 10.378], [1.295, 8.045, 10.475], [3.377, 1.341, 7.348], [1.302, 9.728, 12.525], [1.363, 6.176, 6.871], [2.653, 9.401, 13.524], [5.959, 2.256, 6.159], [2.18, 1.322, 17.543], [1.162, 3.162, 7.234], [6.44, 9.789, 7.117], [9.55, 3.416, 11.287], [1.2, 6.468, 10.073], [10.42, 10.391, 10.18], [8.837, 1.728, 7.379], [5.156, 6.067, 6.039], [8.263, 9.516, 8.935], [6.666, 4.734, 7.779], [5.213, 7.354, 9.236], [1.091, 3.993, 14.755], [4.788, 8.552, 5.492], [8.067, 9.98, 13.64], [4.79, 5.933, 10.006], [4.737, 2.256, 7.259], [8.05, 0.599, 11.223], [1.644, 3.34, 8.79], [6.424, 5.077, 6.185], [7.247, 0.576, 12.629], [9.53, 1.672, 17.986], [3.915, 6.15, 15.019], [2.926, 0.132, 14.663], [8.926, 6.031, 8.049], [8.643, 1.626, 8.987], [3.774, 10.405, 6.765], [4.072, 4.812, 14.115], [9.102, 4.963, 11.105], [4.245, 7.67, 7.996], [7.83, 5.786, 5.684], [5.092, 8.58, 10.288], [1.404, 4.589, 6.548], [0.343, 5.354, 15.245], [0.407, 9.18, 11.159], [8.938, 6.659, 6.539], [8.978, 0.225, 6.767], [10.1, 1.192, 12.78], [2.813, 1.052, 8.846], [10.299, 5.823, 10.472], [2.441, 2.419, 9.843], [1.464, 2.152, 11.128], [3.802, 4.974, 10.918], [7.012, 1.872, 13.547], [8.029, 9.513, 7.324], [0.846, 9.513, 20.142], [9.552, 1.4, 23.297], [4.304, 9.233, 22.196], [0.806, 7.794, 23.72], [6.053, 1.398, 23.298], [0.764, 2.923, 18.204], [9.552, 6.649, 23.296], [8.231, 8.549, 16.47], [2.554, 8.116, 21.904], [7.802, 9.236, 22.199], [2.554, 6.646, 23.293], [2.505, 9.356, 18.271], [0.8, 5.353, 23.663], [0.803, 3.982, 22.194], [9.552, 5.471, 19.549], [7.798, 5.356, 23.669], [2.511, 0.356, 19.587], [9.515, 6.814, 17.874], [7.804, 2.548, 23.723], [0.857, 1.562, 19.752], [6.054, 2.868, 21.908], [5.451, 10.084, 17.843], [7.804, 7.797, 23.724], [4.302, 7.794, 23.722], [7.802, 3.986, 22.197], [5.611, 4.667, 17.91], [7.956, 8.17, 18.449], [4.431, 3.117, 18.178], [4.138, 1.567, 19.559], [2.553, 2.866, 21.902], [4.301, 2.545, 23.722], [4.285, 8.242, 18.477], [7.798, 0.106, 23.672], [9.541, 0.147, 21.712], [7.785, 4.177, 19.872], [4.005, 8.584, 16.33], [0.806, 2.544, 23.721], [2.549, 0.142, 21.711], [2.598, 5.494, 19.547], [0.2, 0.046, 15.239], [4.26, 6.745, 19.879], [6.034, 5.679, 19.55], [0.899, 7.837, 16.404], [2.703, 4.024, 14.504], [7.517, 2.848, 16.365], [0.804, 9.232, 22.195], [9.552, 8.12, 21.908], [6.048, 0.145, 21.712], [0.8, 0.103, 23.665], [4.303, 3.983, 22.195], [2.55, 5.392, 21.71], [7.898, 6.688, 19.842], [9.866, 8.167, 14.12], [6.053, 6.646, 23.296], [6.047, 5.395, 21.71], [6.032, 0.568, 19.634], [7.94, 1.516, 19.866], [9.695, 9.374, 18.341], [4.304, 0.103, 23.667], [0.893, 2.811, 15.884], [6.054, 8.119, 21.908], [4.299, 4.208, 20.045], [9.541, 5.396, 21.711], [9.722, 6.993, 15.749], [9.625, 0.394, 19.624], [9.553, 2.87, 21.908], [2.553, 1.397, 23.295], [0.841, 8.182, 18.432], [4.303, 5.352, 23.666], [2.754, 6.831, 17.849], [7.612, 9.533, 19.93], [0.799, 4.187, 19.99], [2.232, 8.082, 14.299], [6.57, 7.992, 12.325], [2.794, 7.312, 15.859], [4.355, 9.54, 20.089], [8.706, 5.791, 12.447], [5.824, 10.485, 12.147], [0.846, 6.676, 19.733], [0.556, 3.534, 13.307], [4.782, 1.852, 16.253], [5.389, 4.011, 14.608], [10.047, 10.057, 13.708], [9.572, 4.123, 18.036], [1.614, 1.054, 15.806], [6.102, 7.384, 18.189], [7.236, 8.87, 15.031], [5.912, 10.107, 15.087], [7.684, 7.106, 14.535], [4.632, 10.456, 16.202], [6.241, 2.192, 18.433], [2.542, 4.035, 18.063], [8.047, 2.806, 18.345], [6.292, 2.545, 15.164], [8.33, 7.508, 12.848]]}, "structure_after_r2SCAN": {"cell_angstrom": [10.5, 10.5, 29.0], "elements": "Si O O O O O O Si O Si O O Si O Si Si O O O O O O O Si O Si Si Si O Si O O Si O Si O O O Si Si O O O O O O Si Si O O O O O O Si Si O O O O O Si Si O O O O Si O Si O Si O Hf Hf O Hf Hf Hf O O Hf Hf O O Hf Hf O Hf O O O O O O O Hf O Hf Hf O O O Hf O O O O O O Hf O O Hf O O O Hf O O O Hf O O O Hf O Hf O O O O O O O Hf Hf O Hf Hf O O O O O O Ti O O O O O O O Ti O Ga O Ga O O Ti O O Ti Ti Ti", "tags": "00010101010100010110011010101001110000010110100111100011001011001011111012222121222122121121212221111221221122111111122222211221112121211221211111111111111111111111111", "positions_angstrom": [[4.192, 7.309, 6.398], [10.113, 2.678, 7.074], [5.676, 0.878, 5.276], [4.289, 4.906, 12.424], [7.445, 2.252, 6.782], [3.898, 8.877, 12.515], [2.158, 2.069, 6.553], [5.362, 8.917, 11.805], [2.629, 6.923, 6.171], [0.19, 2.464, 12.051], [1.363, 6.406, 8.499], [2.372, 5.615, 10.84], [7.486, 5.762, 8.733], [6.693, 7.176, 8.62], [5.198, 10.013, 6.095], [8.843, 0.249, 9.845], [8.448, 8.192, 6.532], [7.795, 5.058, 10.145], [9.481, 8.574, 11.653], [10.499, 6.681, 6.131], [5.989, 3.708, 5.408], [3.694, 3.379, 10.32], [1.298, 7.987, 10.462], [3.377, 1.341, 7.348], [1.279, 9.653, 12.454], [1.363, 6.176, 6.871], [2.621, 9.248, 13.412], [5.959, 2.256, 6.159], [2.259, 1.116, 17.389], [1.162, 3.162, 7.234], [6.44, 9.789, 7.117], [9.556, 3.313, 11.222], [1.218, 6.411, 10.07], [10.431, 10.364, 10.135], [8.837, 1.728, 7.379], [5.156, 6.067, 6.039], [8.263, 9.516, 8.935], [6.666, 4.734, 7.779], [5.213, 7.354, 9.236], [1.185, 3.858, 14.666], [4.788, 8.552, 5.492], [8.058, 9.894, 13.601], [4.81, 5.926, 9.986], [4.737, 2.256, 7.259], [8.065, 0.555, 11.212], [1.644, 3.34, 8.79], [6.424, 5.077, 6.185], [7.243, 0.488, 12.598], [9.55, 1.42, 17.827], [3.869, 6.017, 14.894], [2.909, -0.037, 14.545], [8.926, 6.031, 8.049], [8.643, 1.626, 8.987], [3.774, 10.405, 6.765], [4.115, 4.678, 14.028], [9.13, 4.867, 11.063], [4.245, 7.67, 7.996], [7.83, 5.786, 5.684], [5.102, 8.6, 10.242], [1.404, 4.589, 6.548], [0.528, 5.258, 15.175], [0.386, 9.126, 11.095], [8.938, 6.659, 6.539], [8.978, 0.225, 6.767], [10.122, 1.12, 12.751], [2.813, 1.052, 8.846], [10.332, 5.731, 10.45], [2.451, 2.405, 9.825], [1.489, 2.098, 11.103], [3.835, 4.934, 10.87], [7.022, 1.783, 13.512], [8.029, 9.513, 7.324], [0.85, 9.252, 19.97], [9.55, 1.107, 23.114], [4.302, 8.94, 22.013], [0.803, 7.502, 23.538], [6.051, 1.105, 23.115], [0.768, 2.683, 18.056], [9.55, 6.356, 23.113], [8.223, 8.369, 16.336], [2.552, 7.824, 21.721], [7.8, 8.943, 22.016], [2.551, 6.353, 23.11], [2.497, 9.114, 18.124], [0.798, 5.061, 23.48], [0.801, 3.69, 22.012], [9.55, 5.215, 19.373], [7.796, 5.063, 23.487], [2.525, 0.103, 19.432], [9.509, 6.561, 17.687], [7.802, 2.256, 23.54], [0.874, 1.298, 19.583], [6.051, 2.576, 21.725], [5.452, 9.828, 17.65], [7.802, 7.505, 23.541], [4.3, 7.502, 23.539], [7.8, 3.693, 22.015], [5.605, 4.39, 17.735], [7.94, 7.902, 18.288], [4.426, 2.841, 18.032], [4.154, 1.297, 19.422], [2.551, 2.573, 21.72], [4.299, 2.252, 23.539], [4.274, 7.98, 18.291], [7.796, -0.186, 23.489], [9.539, -0.146, 21.53], [7.778, 3.897, 19.698], [3.917, 8.399, 16.171], [0.803, 2.252, 23.538], [2.546, -0.151, 21.528], [2.584, 5.237, 19.373], [0.195, -0.106, 15.184], [4.237, 6.48, 19.686], [6.016, 5.411, 19.365], [0.854, 7.753, 16.254], [2.796, 3.796, 14.399], [7.571, 2.715, 16.274], [0.802, 8.94, 22.012], [9.55, 7.828, 21.725], [6.046, -0.147, 21.529], [0.798, -0.189, 23.482], [4.301, 3.691, 22.012], [2.548, 5.099, 21.528], [7.891, 6.409, 19.666], [9.848, 8.053, 13.98], [6.051, 6.354, 23.114], [6.045, 5.102, 21.527], [6.036, 0.292, 19.465], [7.942, 1.241, 19.705], [9.676, 9.098, 18.213], [4.301, -0.189, 23.484], [0.925, 2.649, 15.756], [6.052, 7.827, 21.726], [4.306, 3.942, 19.867], [9.539, 5.103, 21.528], [9.742, 6.834, 15.6], [9.635, 0.141, 19.452], [9.551, 2.578, 21.725], [2.551, 1.104, 23.112], [0.839, 7.939, 18.303], [4.301, 5.06, 23.483], [2.686, 6.601, 17.679], [7.584, 9.251, 19.762], [0.804, 3.916, 19.816], [2.166, 7.907, 14.123], [6.571, 7.928, 12.266], [2.698, 7.139, 15.704], [4.37, 9.258, 19.902], [8.763, 5.656, 12.431], [5.811, 10.436, 12.106], [0.827, 6.405, 19.577], [0.581, 3.492, 13.222], [4.842, 1.64, 16.065], [5.46, 3.96, 14.557], [10.024, 9.966, 13.654], [9.59, 3.873, 17.878], [1.64, 0.891, 15.67], [6.083, 7.114, 18.013], [7.216, 8.665, 14.905], [5.813, 9.782, 14.874], [7.706, 6.932, 14.403], [4.617, 10.234, 16.038], [6.24, 1.909, 18.264], [2.552, 3.793, 17.903], [8.044, 2.55, 18.205], [6.314, 2.468, 15.094], [8.343, 7.385, 12.73]]}, "run_times": ["melt and quench of 2 cells with the learned potential PET-MAD, 64 runs (167 atoms): 2,525 to 5,817 s each on 4 vCPUs (AMD EPYC, Intel Xeon).", "r²SCAN relaxation, 128 runs (167 atoms): 104 to 1,191 s each on 16 vCPUs (AMD EPYC, Intel Xeon).", "HSE06 single point, 4 runs (167 atoms): 773 to 1,158 s each on 16 vCPUs (Intel Xeon)."]}